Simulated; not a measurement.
{"formula": "Cu2O", "space_group": "Pn-3m", "property": "a dopant's or impurity's charge states, levels and formation energy", "of": {"defect": "Cl on O's site"}, "series": ["Guests on O's site in Cu2O (Pn-3m)", "Cl on O's site in different crystals"], "results": {"r²SCAN": {"method": {"name": "r²SCAN supercell at one k-point, searched from several starting structures in PBEsol, corrected for its size, and set against HSE06's band edges", "program": "VASP 6.6.1 for the supercells and the alignment of the band edges, and our DFT code for the host's permittivities, gap in HSE06 and competing phases, with our own scripts for the search, the relaxations and the size correction", "known_error": "As it's run here, 16 levels of single donors were 0.12 eV from measured ones on average, or 39% of their mean depth. It gave no value for 4 more, which may be the harder ones. The tests of the method as it's run here weren't blind: the calculation, and our rules for which values count, were refined after results on those cases had been seen, though nothing was fitted to them. With earlier builds and no larger supercell, a blind test missed our pass mark on 20 donors, whose depths were 0.15 eV from measured ones on average (75% of the mean depth). Formation energies were checked only for 8 interstitial 3d metals in Si, and were 0.43 eV (16%) from measured ones on average, and mostly too low.", "formation_energies": "They are VASP's, and aren't shifted to our DFT code's, since no repeat in that code gave one. Only one of the host's elements is set by our DFT code's formation energy of the host. VASP's PAW files here are lighter, and on 247 binary compounds such files' formation energies differed from our DFT code's by 2% on average, but by up to 0.6 eV an ion in oxides."}, "values": {"stable_charges": null, "transition_levels": null, "formation_energy_with_fermi_level_at_valence_band_top_eV": null, "formation_energy_with_fermi_level_in_mid_gap_eV": null}}, "HSE06": {"method": {"name": "HSE06 supercell at one k-point, with the atoms relaxed from where r²SCAN left them after a search in PBEsol, and corrected for its size", "program": "Our DFT code, after the semilocal runs in VASP 6.6.1, with our own scripts for the search, the relaxations and the size correction", "known_error": "As it's run here, 19 levels of single donors were 0.10 eV from measured ones on average, or 32% of their mean depth. It gave no value for 1 more, which may be the harder ones. The tests of the method as it's run here weren't blind: the calculation, and our rules for which values count, were refined after results on those cases had been seen, though nothing was fitted to them. With an earlier build of VASP, no larger supercell and the atoms held, a blind test missed our pass mark on 20 donors, whose depths were 0.13 eV from measured ones on average (59% of the mean depth)."}, "values": {"stable_charges": null, "transition_levels": null}}, "DD-RSH-CAM": {"method": {"name": "DD-RSH-CAM supercell at one k-point, with the atoms relaxed from where r²SCAN left them after a search in PBEsol, and corrected for its size", "program": "Our DFT code, after the semilocal runs in VASP 6.6.1, with our own scripts for the search, the relaxations and the size correction", "known_error": "As it's run here, 20 levels of single donors were 0.15 eV from measured ones on average, or 50% of their mean depth, and mostly too deep. The tests of the method as it's run here weren't blind: the calculation, and our rules for which values count, were refined after results on those cases had been seen, though nothing was fitted to them. With an earlier build of VASP, no larger supercell and the atoms held, a blind test missed our pass mark on 17 donors, whose depths were 0.19 eV from measured ones on average (79% of the mean depth)."}, "values": {"stable_charges": null, "transition_levels": null}}}, "agreement": "No functional gave this defect settled charges or levels, so there are none to compare.", "explaining_quantities": {"about": "These are for the first supercell, and the charges that came out stable, except those whose energy is only an estimate. Each functional relaxes from the last one's structure, and stops once it's predicted to gain under 8 meV more (16 in r²SCAN, after its first step), so distances may be a few hundredths of an Å off its own minimum, or still the last one's. One k-point can split bonds that should be equal, by as much as 6% for a soft centre in a narrow gap, and so a splitting of that size doesn't show a real distortion. A guest's move off its site may be false too. Orbitals are Kohn–Sham ones at the supercell's one k-point, which misses the band edges, and count from that functional's own valence-band top with no correction for the cell's charge, so they aren't transition levels. The nearest atoms needn't all be bonded.", "host_band_edges_on_r²SCAN's_structure_with_the_mean_potentials_aligned": {"r²SCAN": {"valence_band_top_eV": 0.0, "conduction_band_bottom_eV": 0.79}, "HSE06": {"valence_band_top_eV": -0.82, "conduction_band_bottom_eV": 1.21}}, "r²SCAN": {"moments_and_shares": "within VASP's atomic spheres", "nearest_atoms_of_the_replaced_atom_Å": {"Cu": [1.84, 1.84, 1.84, 1.84]}, "by_charge": {"+1": {"is_settled": false, "nearest_atoms_Å": {"Cu": [2.15, 2.17, 2.18, 2.21]}, "guest_off_its_site_Å": 0.4, "largest_move_of_a_host_atom_Å": 0.73, "the_cell's_moment_μB": 0, "highest_filled_orbital": {"eV": -0.17, "percent_on_the_guest": 0}, "lowest_empty_orbital": {"eV": 0.98, "percent_on_the_guest": 3}}, "0": {"is_settled": false, "nearest_atoms_Å": {"Cu": [2.26, 2.3, 2.37, 2.54, 2.6, 2.66], "O": [2.72]}, "guest_off_its_site_Å": 1.59, "largest_move_of_a_host_atom_Å": 0.77, "the_cell's_moment_μB": 1, "moment_on_the_guest_μB": 0.07, "highest_filled_orbital": {"eV": 0.09, "percent_on_the_guest": 6}, "lowest_empty_orbital": {"eV": 0.3, "percent_on_the_guest": 6}}, "-1": {"is_settled": false, "nearest_atoms_Å": {"Cu": [2.31, 2.36, 2.39, 2.48, 2.51, 2.66], "O": [2.68]}, "guest_off_its_site_Å": 1.73, "largest_move_of_a_host_atom_Å": 0.75, "the_cell's_moment_μB": 0, "highest_filled_orbital": {"eV": 0.34, "percent_on_the_guest": 8}, "lowest_empty_orbital": {"eV": 1.09, "percent_on_the_guest": 1}}}}, "HSE06": {"moments_and_shares": "Hirshfeld's and Voronoi's, in our DFT code", "nearest_atoms_of_the_replaced_atom_Å": {"Cu": [1.84, 1.84, 1.84, 1.84]}, "by_charge": {"+1": {"is_settled": false, "nearest_atoms_Å": {"Cu": [2.12, 2.14, 2.14, 2.16]}, "guest_off_its_site_Å": 0.01, "largest_move_of_a_host_atom_Å": 0.36, "the_cell's_moment_μB": 0, "highest_filled_orbital": {"eV": -0.17, "percent_on_the_guest": 0}, "lowest_empty_orbital": {"eV": 2.35, "percent_on_the_guest": 2}}, "0": {"is_settled": false, "nearest_atoms_Å": {"Cu": [2.24, 2.27, 2.32, 2.54, 2.59, 2.63], "O": [2.72]}, "guest_off_its_site_Å": 1.55, "largest_move_of_a_host_atom_Å": 0.72, "the_cell's_moment_μB": 1, "moment_on_the_guest_μB": 0.08, "highest_filled_orbital": {"eV": 0.38, "percent_on_the_guest": 8}, "lowest_empty_orbital": {"eV": 1.27, "percent_on_the_guest": 7}}, "-1": {"is_settled": false, "nearest_atoms_Å": {"Cu": [2.28, 2.36, 2.36, 2.46, 2.46, 2.62], "O": [2.66]}, "guest_off_its_site_Å": 1.73, "largest_move_of_a_host_atom_Å": 0.72, "the_cell's_moment_μB": 0, "highest_filled_orbital": {"eV": 0.68, "percent_on_the_guest": 9}, "lowest_empty_orbital": {"eV": 2.26, "percent_on_the_guest": 1}}}}, "DD-RSH-CAM": {"moments_and_shares": "Hirshfeld's and Voronoi's, in our DFT code", "nearest_atoms_of_the_replaced_atom_Å": {"Cu": [1.84, 1.84, 1.84, 1.84]}, "by_charge": {"+1": {"is_settled": false, "nearest_atoms_Å": {"Cu": [2.13, 2.15, 2.16, 2.18]}, "guest_off_its_site_Å": 0.01, "largest_move_of_a_host_atom_Å": 0.39, "the_cell's_moment_μB": 0, "highest_filled_orbital": {"eV": -0.12, "percent_on_the_guest": 0}, "lowest_empty_orbital": {"eV": 2.72, "percent_on_the_guest": 2}}, "0": {"is_settled": false, "nearest_atoms_Å": {"Cu": [2.26, 2.28, 2.31, 2.55, 2.6, 2.64], "O": [2.73]}, "guest_off_its_site_Å": 1.52, "largest_move_of_a_host_atom_Å": 0.66, "the_cell's_moment_μB": 1, "moment_on_the_guest_μB": 0.05, "highest_filled_orbital": {"eV": 0.79, "percent_on_the_guest": 0}, "lowest_empty_orbital": {"eV": 2.69, "percent_on_the_guest": 5}}, "-1": {"is_settled": false, "nearest_atoms_Å": {"Cu": [2.28, 2.36, 2.36, 2.46, 2.48, 2.63], "O": [2.67]}, "guest_off_its_site_Å": 1.69, "largest_move_of_a_host_atom_Å": 0.72, "the_cell's_moment_μB": 0, "highest_filled_orbital": {"eV": 0.92, "percent_on_the_guest": 9}, "lowest_empty_orbital": {"eV": 2.76, "percent_on_the_guest": 1}}}}}, "structure": {"host": {"relaxed_in": "r²SCAN", "relaxed_by": "our DFT code", "origin_choice": 2, "cell": {"a": 4.247}, "sites": [["Cu", "4b", 0, 0, 0], ["O", "2a", 0.25, 0.25, 0.25]], "starting_structure": "a measured one from the Crystallography Open Database"}, "defect_in_r²SCAN": {"supercell_vectors_Å": [[0.0, -4.247, -8.493], [-8.493, 0.0, 4.247], [-4.247, 8.493, 0.0]], "the_16_nearest_atoms_from_the_guest_by_charge_Å": {"+1, not settled": [["Cu", 0.91, 1.79, -0.79], ["Cu", 0.88, -0.76, 1.83], ["Cu", -1.45, 1.13, 1.18], ["Cu", -1.98, -0.68, -0.7], ["O", 1.91, -1.84, -1.87], ["Cu", 0.87, -0.88, -3.03], ["Cu", 0.95, -3.02, -0.83], ["Cu", 3.07, -0.82, -0.87], ["Cu", -1.22, -2.88, 1.3], ["Cu", -1.32, 1.23, -2.88], ["Cu", 2.89, 1.32, 1.28], ["O", -2.24, -1.7, 2.29], ["O", -2.3, 2.24, -1.69], ["O", -2.38, -1.98, -2.0], ["O", 1.73, 2.33, 2.29], ["Cu", -1.2, 3.44, -0.81]], "0, not settled": [["Cu", -2.19, 0.3, 0.51], ["Cu", -0.13, 2.22, 0.59], ["Cu", -0.22, 0.32, 2.34], ["Cu", 0.57, -0.41, -2.44], ["Cu", 0.53, -2.54, -0.28], ["Cu", 2.61, -0.42, -0.23], ["O", 1.71, -1.57, -1.43], ["O", -2.85, -0.99, -0.89], ["O", 1.13, 2.85, -0.85], ["O", 1.02, -1.09, 2.97], ["O", -0.69, 0.79, -3.19], ["O", -0.75, -3.24, 0.92], ["Cu", -1.83, 1.9, -2.24], ["Cu", -1.9, -2.13, -2.01], ["Cu", -1.84, -2.24, 2.05], ["O", 3.3, 0.8, 1.03]], "-1, not settled": [["Cu", -0.55, -2.2, -0.44], ["Cu", -2.31, -0.19, -0.45], ["Cu", -0.53, -0.13, -2.32], ["Cu", 0.31, 0.54, 2.4], ["Cu", 2.44, 0.57, 0.19], ["Cu", 0.27, 2.63, 0.27], ["O", 1.49, 1.71, 1.42], ["O", 0.92, -2.84, 0.85], ["O", 0.77, 1.29, -2.85], ["O", -1.0, -0.72, 2.98], ["O", -2.97, 1.12, 0.92], ["O", 3.15, -0.66, -1.06], ["Cu", 2.04, -1.89, 2.01], ["Cu", 2.11, -1.83, -2.08], ["Cu", -2.09, -1.93, 2.04], ["O", -1.08, 3.27, -0.89]]}}}, "notes": {"on all the methods": ["Charges from +1 to −1 were calculated, in a supercell of 54 atoms whose images lie 9.5 Å apart. There, at one mean-value k-point, away from Γ, VASP relaxed twelve defect structures with PBEsol, and then, with r²SCAN, the best at each charge that the defect held. A relaxation stops, often at its first step in the second functional, once it is predicted to gain under 4 meV more in the first or 8 meV in the second (16 after its first step), and that gain is counted. One that runs out of steps may have up to 50 meV left. The size correction (after Kumagai and Oba) uses a static permittivity of 9.2.", "Only the nearest neighbours are listed, so longer bonds may be left out.", "Every value leaves out spin–orbit coupling, which in r²SCAN narrows the host's gap by 0.09 eV (11%).", "The host was relaxed with its symmetry kept. On a coarser k-mesh that both codes took, VASP's gap with the supercell's PAW files differs from our DFT code's in HSE06 by +0.007 eV (+0.4%), and in DD-RSH-CAM by +0.018 eV (+0.8%).", "DD-RSH-CAM's share of exact exchange comes from the electronic permittivity in r²SCAN, and wasn't made self-consistent. Fitted to the screening in the random-phase approximation on r²SCAN's bands, its inverse range is 1.37 Å⁻¹.", "The search can miss a lower structure. In the quickest 59 settled defects of a random sample, twelve further random starting structures at each charge that they held lowered the least energy at some Fermi level by over 0.1 eV in 8, in r²SCAN's first supercell, and by up to 1.3 eV (26% of that gap). This record's search had no such random structures.", "To scale any error here, 0.1 eV is 4.9% of this crystal's gap in HSE06. The tests and other runs of ours that the methods' notes cite mostly used earlier builds of the programs."], "on r²SCAN": ["The band edges are HSE06's, by our DFT code, 2.0 eV apart, with the top placed by VASP. Aligned by the mean electrostatic potential, HSE06's valence-band top lies 0.82 eV below r²SCAN's, and its conduction-band bottom 0.42 eV above r²SCAN's, whose gap is 0.79 eV with the supercell's settings. Unless it is said below, a deep level stays put while those edges move, so its depth changes by that edge's shift.", "The defect's levels aren't settled, since at a charge of −1 a rearrangement reached the far half of the cell. Started from the same rearrangement, the perfect supercell gains nothing that matters in PBEsol, so the rearrangement is the defect's own, and reaches too far for this cell.", "The study goes on without counting those runs of the defect, so none of the numbers below is settled. As the Fermi level rises through the gap, the defect's charge goes from +1 to 0, then −1. (+1/0) lies 0.55 eV above the valence-band top and 1.48 eV below the conduction-band bottom. (0/−1) lies 1.59 eV above the valence-band top and 0.45 eV below the conduction-band bottom. A missing state could only deepen the donor level.", "At a charge of +1, it has 4 Cu at 2.15 to 2.21 Å, where O had 4 Cu at 1.84 Å, and lies 0.4 Å off the site, and one Cu atom has moved 0.7 Å off its site. At a charge of 0, with one unpaired electron, it has 6 Cu at 2.26 to 2.66 Å and 1 O at 2.72 Å, where O had 4 Cu at 1.84 Å (of which 1 Cu is now 3.57 Å away), and lies 1.6 Å off the site, and 4 Cu atoms have moved 0.6 to 0.8 Å off their sites. At a charge of −1, it has 6 Cu at 2.31 to 2.66 Å and 1 O at 2.68 Å, where O had 4 Cu at 1.84 Å (of which 1 Cu is now 3.60 Å away), and lies 1.7 Å off the site, and 4 Cu atoms have moved 0.6 to 0.8 Å off their sites.", "Formation energy, not settled: 1.91 eV with the Fermi level in mid-gap (1.35 eV at the valence-band top and 1.46 eV at the conduction-band bottom), under the conditions of growth that favour the defect most, with chemical potentials, counted from the elements at 0 K, of −1.21 eV for Cl and −1.57 eV for O, in equilibrium with elemental Cu, solid Cu₃Cl₄ from OQMD and solid CuO from the Materials Project. These energies put the crystal 34 meV per atom above its competing phases of other formulas, so it is taken as level with them, which narrows the chemical potentials' range or fixes them.", "At a charge of +1 the defect can capture an electron from the conduction-band bottom, which frees 1.48 eV. Its luminescence isn't settled, since its levels aren't, so these numbers are only for information. The atoms then move, by 17.8 amu^½ Å in mass-weighted distance, and give 1.12 eV to phonons, so the emission peaks at 0.37 eV. By the forces that set off that motion, the phonons' mean energy is 6 meV, and so the Huang–Rhys factor is 180. That makes the band 0.20 eV wide at half its height in the cold, and 0.57 eV at 300 K. The two states' parabolas cross 0.03 eV up, which is the classical barrier to capture without light. Any error in HSE06's gap passes into these energies.", "At a charge of −1 at least one starting structure didn't settle, or moved atoms too far out for this cell, and is left out. (+1/0) lies inside r²SCAN's own valence band, and is in the gap only if it really stays put while that edge moves to HSE06's.", "These further numbers aren't settled. Another state at a charge of −1 isn't counted, since a rearrangement reached the far half of the cell. If it is counted, then by r²SCAN's own states, at +1, 0 and −1, (0/−1) lies 0.72 eV below the conduction-band bottom.", "The chemical potentials rest on energies at 0 K in r²SCAN, by our DFT code, of the elements, the host and any competing phases, each relaxed within its symmetry and searched for lower magnetic states in small cells. Those phases were picked from lists of known and predicted crystals by earlier calculations and learned potentials' estimates, so one may have been missed. Unmeasured cells that seem to be only the host with a little of the guest weren't counted.", "The potentials depend on a compound of which our lists have no measured structure. If it isn't really so stable, the defect would usually cost less."], "on HSE06": ["The defect's levels aren't settled, since at a charge of −1 a rearrangement reached the far half of the cell. Started from the same rearrangement, the perfect supercell gains nothing that matters in PBEsol, so the rearrangement is the defect's own, and reaches too far for this cell. The study goes on without counting those runs of the defect, so none of the numbers below is settled.", "Our DFT code then relaxed the perfect cell and four of the defect's structures in HSE06, on the same lattice. The perfect cell's atoms moved by up to 0.01 Å, which gained 0.01 eV, and the defect's structures were given the same moves beforehand. The valence-band top is the perfect cell's highest level, moved by HSE06's step from its k-point to the true top, and the gap of 2.0 eV is HSE06's by our DFT code.", "At each structure's end our DFT code searched for a lower electronic state, with the net spin free. The atoms were held in that search, so it can miss a state that is lower only once they have moved. For the states that count it found none more than 0.03 eV lower.", "As the Fermi level rises through the gap, the defect's charge goes from +1 to 0, then −1. (+1/0) lies 1.38 eV above the valence-band top and 0.65 eV below the conduction-band bottom. (0/−1) lies 1.43 eV above the valence-band top and 0.61 eV below the conduction-band bottom.", "Counting from the valence-band top, the study from r²SCAN's energies, in the same gap, has (+1/0) at 0.55 eV; (0/−1) at 1.59 eV.", "At a charge of +1, it has 4 Cu at 2.12 to 2.16 Å, where O had 4 Cu at 1.84 Å. At a charge of 0, with one unpaired electron, it has 6 Cu at 2.24 to 2.63 Å and 1 O at 2.72 Å, where O had 4 Cu at 1.84 Å (of which 1 Cu is now 3.54 Å away), and lies 1.6 Å off the site, and 4 Cu atoms have moved 0.5 to 0.7 Å off their sites. At a charge of −1, it has 6 Cu at 2.28 to 2.62 Å and 1 O at 2.66 Å, where O had 4 Cu at 1.84 Å (of which 1 Cu is now 3.65 Å away), and lies 1.7 Å off the site, and 4 Cu atoms have moved 0.6 to 0.7 Å off their sites.", "The defect's own relaxation in HSE06 gained 0.26 eV at +1, 0.11 eV at 0 and 0.09 eV at −1.", "At a charge of 0 the defect can capture a hole from the valence-band top, which frees 1.38 eV. Its luminescence isn't settled, since its levels aren't, so these numbers are only for information. The atoms then rearrange, by 19.3 amu^½ Å in mass-weighted distance, and give 1.02 eV to phonons, so the emission peaks at 0.36 eV. An atom moves by 1.5 Å or more, even to the nearest copy of the final structure. By the forces that set off that motion, the phonons' mean energy is 11 meV, and so the Huang–Rhys factor is 96. That makes the band 0.25 eV wide at half its height in the cold, and 0.54 eV at 300 K. The two states' parabolas cross 0.03 eV up, which is the classical barrier to capture without light. Any error in HSE06's gap passes into these energies.", "At a charge of −1 at least one starting structure didn't settle, or moved atoms too far out for this cell, and is left out.", "These further numbers aren't settled. Another state at a charge of −1 isn't counted, since a rearrangement reached the far half of the cell before the hybrid's own relaxation. If it is counted, then by HSE06's own states, at +1, 0 and −1, (+1/−1) lies 0.76 eV below the conduction-band bottom."], "on DD-RSH-CAM": ["The defect's levels aren't settled, since at a charge of −1 a rearrangement reached the far half of the cell. Started from the same rearrangement, the perfect supercell gains nothing that matters in PBEsol, so the rearrangement is the defect's own, and reaches too far for this cell. The study goes on without counting those runs of the defect, so none of the numbers below is settled.", "Our DFT code then relaxed the perfect cell and four of the defect's structures in DD-RSH-CAM, on the same lattice. The perfect cell's atoms moved by up to 0.01 Å, which gained 0.01 eV, and the defect's structures were given the same moves beforehand. The valence-band top is the perfect cell's highest level, moved by DD-RSH-CAM's step from its k-point to the true top, and the gap of 2.3 eV is DD-RSH-CAM's by our DFT code. DD-RSH-CAM's share of exact exchange falls from 100% at short range to 12% at long range, which is the inverse of the crystal's electronic permittivity, and is half way between at 0.3 Å. In our tests DD-RSH-CAM gives Cu₂O its measured gap, but makes those of CuCl, CuBr and CuI 0.5 to 0.8 eV too wide.", "At each structure's end our DFT code searched for a lower electronic state, with the net spin held, since that search didn't finish in the perfect cell. The atoms were held in that search, so it can miss a state that is lower only once they have moved. For the states that count it found none more than 0.03 eV lower.", "As the Fermi level rises through the gap, the defect's charge goes from +1 to 0, then −1. (+1/0) lies 1.51 eV above the valence-band top and 0.84 eV below the conduction-band bottom. (0/−1) lies 2.33 eV above the valence-band top and 0.01 eV below the conduction-band bottom.", "Counting from the valence-band top, the study from r²SCAN's energies, in HSE06's gap of 2.0 eV, has (+1/0) at 0.55 eV; (0/−1) at 1.59 eV. That puts (+1/0) 1.48 eV and (0/−1) 0.45 eV below HSE06's conduction-band bottom.", "At a charge of +1, it has 4 Cu at 2.13 to 2.18 Å, where O had 4 Cu at 1.84 Å. At a charge of 0, with one unpaired electron, it has 6 Cu at 2.26 to 2.64 Å and 1 O at 2.73 Å, where O had 4 Cu at 1.84 Å (of which 1 Cu is now 3.49 Å away), and lies 1.5 Å off the site. At a charge of −1, it has 6 Cu at 2.28 to 2.63 Å and 1 O at 2.67 Å, where O had 4 Cu at 1.84 Å (of which 1 Cu is now 3.61 Å away), and lies 1.7 Å off the site, and 4 Cu atoms have moved 0.6 to 0.7 Å off their sites.", "The defect's own relaxation in DD-RSH-CAM gained 0.39 eV at +1, 0.29 eV at 0 and 0.22 eV at −1.", "At a charge of 0 the defect can capture a hole from the valence-band top, which frees 1.51 eV. Its luminescence isn't settled, since its levels aren't, so these numbers are only for information. The atoms then rearrange, by 18.2 amu^½ Å in mass-weighted distance, and give 1.34 eV to phonons, so the emission peaks at 0.16 eV. An atom moves by 1.5 Å or more, even to the nearest copy of the final structure. By the forces that set off that motion, the phonons' mean energy is 13 meV, and so the Huang–Rhys factor is 100. That makes the band 0.32 eV wide at half its height in the cold, and 0.63 eV at 300 K. The two states' parabolas cross 0.00 eV up, which is the classical barrier to capture without light. Any error in DD-RSH-CAM's gap passes into these energies.", "At a charge of −1 at least one starting structure didn't settle, or moved atoms too far out for this cell, and is left out. ", "These further numbers aren't settled. Another state at a charge of −1 isn't counted, since a rearrangement reached the far half of the cell before the hybrid's own relaxation. If it is counted, then by DD-RSH-CAM's own states, at +1, 0 and −1, (0/−1) lies 0.22 eV below the conduction-band bottom."]}, "run_times": ["HSE06 single point, with a search for lower states, in our DFT code, 2 runs (54 atoms): 122 to 329 s each on 8 vCPUs (AMD EPYC).", "HSE06 relaxation, with a search for lower states, in our DFT code, 7 runs (54 atoms): 165 to 3,470 s each on 8 vCPUs (AMD EPYC, Intel Xeon).", "HSE06 band edges of the host in our DFT code (6 atoms): 7 s on 16 vCPUs (AMD EPYC).", "DD-RSH-CAM single point, with a search for lower states, in our DFT code, 2 runs (54 atoms): 208 to 2,139 s each on 8 vCPUs (AMD EPYC).", "DD-RSH-CAM relaxation, with a search for lower states, in our DFT code, 7 runs (54 atoms): 234 to 3,321 s each on 8 vCPUs (AMD EPYC, Intel Xeon).", "DD-RSH-CAM band edges of the host in our DFT code (6 atoms): 8 s on 16 vCPUs (AMD EPYC)."]}